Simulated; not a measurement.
{"formula": "BiPO4", "space_group": "P2_1/c", "property": "point defect", "of": {"defect": "Zr on Bi's site"}, "method": {"name": "r²SCAN supercell at one k-point, searched from several starting structures in PBEsol, corrected for its size, and set against HSE06's band edges", "program": "VASP 6.6.1, with our DFT code for the band edges and the permittivity, and pydefect 0.10.1 for the correction"}, "notes": ["Charges from +1 to −1 were calculated, in a supercell of 72 atoms whose images lie 9.5 Å apart. There, at one mean-value k-point, away from Γ, VASP relaxed ten defect structures with PBEsol, and then, with r²SCAN, the best at each charge that the defect held. A relaxation stops, often at its first step in the second functional, once it is predicted to gain under 4 meV more in the first or 8 meV in the second, and that gain is counted. One that runs out of steps may have up to 50 meV left. The size correction (after Kumagai and Oba) uses a static permittivity of 21 to 72 by axis.", "Only the nearest neighbours are listed, so longer bonds may be left out. In such a compound of Bi, HSE06's gap may be too wide as well as too narrow, and the levels' depths err with it. The edges' error also passes into the formation energies of charged states, and of those with a shallow or localised carrier.", "The remaining notes are on the crystal's structure and ground state.", "With spin–orbit coupling a gap in r²SCAN is usually too narrow, so it needn't be nearer the real one than the gap without."], "caution": "Some of these results are doubtful; see the notes after them.", "values": {"host_band_gap_eV": 5.33, "stable_charges": [1, 0], "further_charges_may_be_stable": true, "transition_levels": [{"charges": "+1/0", "above_valence_band_eV": null, "below_conduction_band_eV": null}], "formation_energy_with_fermi_level_at_valence_band_top_eV": {"+1": -2.28, "0": null}, "formation_energy_with_fermi_level_in_mid_gap_eV": 0.38, "growth_for_these_energies": {"favours_the_defect": "most", "chemical_potentials_from_elements_at_0_K_eV": {"Zr": -6.21, "Bi": 0.0}, "in_equilibrium_with": ["elemental Bi", "solid ZrP₂O₇ (structure by analogy)", "solid Zr₂O(PO₄)₂ from the Materials Project"]}, "unpaired_electrons": {"+1": 0, "0": 1}}, "structure": {"cell": {"a": 6.486, "b": 6.966, "c": 8.172, "beta": 126.43}, "sites": [["Bi", "4e", 0.1979, 0.1429, 0.2858], ["P", "4e", 0.315, 0.6623, 0.2018], ["O", "4e", 0.1418, 0.6577, 0.6233], ["O", "4e", 0.1814, 0.5067, 0.2393], ["O", "4e", 0.3542, 0.6014, 0.0376], ["O", "4e", 0.4072, 0.2042, 0.1155]], "relaxed_in": "r²SCAN", "starting_structure": "a calculated one from the Materials Project"}, "ground_state": {"method": "r²SCAN", "program": "our DFT code", "energy_above_hull_meV_per_atom": 0, "magnetic_order": "none"}, "notes_on_the_results": {"notes": ["Aligned by the mean electrostatic potential, HSE06's valence-band top lies 0.70 eV below r²SCAN's, and its conduction-band bottom 0.23 eV above r²SCAN's, whose gap is 4.40 eV with the supercell's settings. These values leave out spin–orbit coupling, which narrows the ground state's gap by 0.70 eV. Unless it is said below, a deep level stays put while those edges move, so its depth changes by that edge's shift.", "It isn't known whether the defect can turn negative.", "At a charge of +1, it has 8 O at 2.16 to 2.43 Å, where Bi had 8 O at 2.37 to 2.70 Å. At a charge of 0 the defect has the localised electron. 88% of its orbital is on one Zr. The Zr's 8 bonds to O, of 2.16 to 2.43 Å, change by between −0.02 and +0.18 Å.", "The following capture's numbers are only for information, and aren't settled, since the energy of one of its two charges isn't. At a charge of 0 the defect can capture a hole from the valence-band top, which frees 4.09 eV. The atoms then move, by 3.4 amu^½ Å in mass-weighted distance, and give 1.07 eV to phonons, so the emission peaks at 3.02 eV. Of that relaxation, 0.45 eV is the correction for the cell's size, mostly for the ions' polarisation beyond it. The motion and its forces are only those within the cell. By the forces that set off that motion, the phonons' mean energy is 70 meV, and so the Huang–Rhys factor is 15. That makes the band 0.65 eV wide at half its height in the cold, and 0.69 eV at 300 K. The two states' parabolas cross 2.1 eV up, which is the classical barrier to capture without light. Any error in HSE06's gap passes into these energies.", "Where Zr has a partly filled d or f shell, its levels are less sure, since r²SCAN misplaces such a shell. At a charge of −1 the extra electrons spread widely from each of the search's usual starting structures that settled in PBEsol, whose conduction band lies too low. So four distorted starting structures were relaxed again at a k-point where that band lies 0.24 eV higher. None gave a settled structure with those electrons localised in the gap. A DX centre isn't ruled out.", "At a charge of 0 the electron settles deeply on Zr, whose empty d levels r²SCAN may put far too low, so that charge's energy and levels aren't settled.", "These numbers aren't settled, and are only for information. With the Fermi level at the valence-band top, the formation energy came out at 1.81 eV at a charge of 0. A localised carrier's energy is from an orbital of the distorted cell without it, and moves with its band edge from r²SCAN to HSE06. Counted from the valence-band top, the runs put the level (+1/0) at 4.09 eV.", "O₂ is taken as no richer than at 1000 K and 1 bar, and all else is at 0 K. With the Fermi level less than 2.28 eV above the valence-band top its energy is below zero, so it would form until it had pushed the Fermi level back.", "The remaining notes are on the crystal's structure and ground state.", "Without spin–orbit coupling, a wide gap in r²SCAN of an oxide of Bi is typically within about 10% of the measured edge of absorption."], "on_the_method": {"known_error": "Twenty donors' levels were 0.15 eV from measured ones on average, but the seven deeper than 0.1 eV were 0.4 off and the worst 1.4; formation energies were 0.5 eV off for Schottky and Frenkel pairs, nearly all in halides, and a like calculation of neutral oxygen vacancies was 0.8 eV off."}}, "run_times": {"this_property": ["Our DFT code, r²SCAN single point (24 atoms, 36 k-points): 11 s on 4 vCPUs (AMD EPYC).", "Our DFT code, HSE06 single point with band energies (24 atoms, 3×3×3 k-mesh, bands at 4 k-points): 81 s on 16 vCPUs (Intel Xeon).", "Our DFT code, r²SCAN single point with band energies (24 atoms, 72 k-points, bands at 4 k-points): 9 s on 16 vCPUs (Intel Xeon).", "Our DFT code, r²SCAN DFPT Γ-point phonons, permittivity and Born charges with their ground state (24 atoms, 36 k-points, further k-points of its own for the field's response): 58 s on 16 vCPUs (AMD EPYC).", "pydefect, finite-size charge corrections, 16 runs: 2 to 4 s each on 4 vCPUs, summing to 42 s.", "Its runs, timed or not, include those on the perfect crystal, and any on an element, but not those behind its hull of competing phases."]}}